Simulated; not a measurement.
{"formula": "NaCdIrCl6", "space_group": "P-31c", "property": "orbital make-up of the electronic states", "method": {"name": "r²SCAN+rVV10, with Löwdin's projections of the states", "program": "our DFT code", "known_error": "In our tests on 61 crystals, our DFT code and VASP agreed within 0.05 eV on a centre and 1 point on a share nine times in ten, but another choice of orbitals often changes a share by 10 to 60% of itself, and typically moves a centre by 0.1 eV, or by 0.3 for an early metal's d and 0.7 for a metal's p."}, "notes": ["Our DFT code projects the states on free atoms' orbitals, made orthogonal by Löwdin's method, and our own script averages over energy, so counts and shares are approximate.", "A shell's centre is the mean energy of the middle 80% of its filled states, over all its element's atoms, and its marks are the means around their 10% and 90% points. Its count includes its share of the bonds, so a formally empty shell has one too.", "In our tests against measurement (in arXiv:1505.05245 and arXiv:2007.11150), r²SCAN put the d states of Zn and Cd 1.6 to 3.2 eV too high.", "Energies are from the valence-band top, and states are counted down to −12 eV, or −17 for Cd 4d and Cl 3p. A shell may have gaps between its marks, so its centre is a mean and needn't be a level. Weight in a distant band can pull a mark far out, and the centre too.", "The shares of the highest filled and the lowest empty state are means over any states that are degenerate with them. Those within 0.3 eV can differ, since a flatter band nearby can outweigh that state.", "The rest of the states lies in shells that aren't named, such as most elements' outer s, or in no orbital, as between the atoms. Most metals' empty p shells aren't projected on, so their neighbours' counts and shares take in part of that weight.", "These states are calculated without spin–orbit coupling, which would split Ir 5d.", "The remaining notes are on the crystal's structure and ground state.", "In our tests on compounds of Rh, Ir, Pd, Pt or Au with oxygen or a halogen, the gap in r²SCAN+rVV10 was typically 30 to 50% narrower than HSE06's, which may itself be too wide."], "values": {"filled_shells": {"Cd 4d": {"electrons_per_atom": 10.0, "centre_eV": -7.75, "lower_mark_eV": -7.9, "upper_mark_eV": -7.1}, "Ir 5d": {"electrons_per_atom": 7.4, "centre_eV": -2.21, "lower_mark_eV": -5.1, "upper_mark_eV": -0.1}, "Cl 3p": {"electrons_per_atom": 5.5, "centre_eV": -3.13, "lower_mark_eV": -5.2, "upper_mark_eV": -1.3}}, "shares_within_0.3_eV_of_the_valence_band_top_percent": {"Ir 5d": 62, "Cl 3p": 36, "the rest": 2}, "shares_within_0.3_eV_of_the_conduction_band_bottom_percent": {"Ir 5d": 52, "Cl 3p": 38, "the rest": 10}, "shares_of_the_highest_filled_state_percent": {"Ir 5d": 59, "Cl 3p": 40, "the rest": 1}, "shares_of_the_lowest_empty_state_percent": {"Ir 5d": 52, "Cl 3p": 34, "the rest": 14}}, "structure": {"cell": {"a": 6.458, "c": 11.666}, "sites": [["Na", "2b", 0, 0, 0], ["Cd", "2c", "1/3", "2/3", 0.25], ["Ir", "2d", "2/3", "1/3", 0.25], ["Cl", "12i", 0.0324, 0.3738, 0.6333]], "relaxed_in": "r²SCAN+rVV10", "starting_structure": "a calculated one from the Alexandria database"}, "ground_state": {"method": "r²SCAN+rVV10", "program": "our DFT code", "energy_above_hull_meV_per_atom": 13, "magnetic_order": "none"}, "run_times": {"this_property": ["Our DFT code, r²SCAN+rVV10 single point with density of states (18 atoms, 75 k-points, 500-point k-mesh for the density of states): 17 s on 16 vCPUs (Intel Xeon)."]}}